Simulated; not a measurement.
{"formula": "CoHfF6", "space_group": "R-3", "property": "band gap and magnetic moments under pressure", "method": {"name": "r²SCAN+U (U = 2.3 eV on Co), from cells of slightly less and more volume with the shape and atoms relaxed, at 0 K", "program": "dft", "known_error": "In our tests of r²SCAN on nine mostly stiff crystals without moments, the gap's dE/d ln V was on average 1.0 eV from the measured one and its dE/dP 7 meV per GPa, though a soft crystal's error per GPa can be many times that, and those tests say nothing of a magnet's slopes."}, "notes": ["The slopes leave out spin–orbit coupling, which can change them.", "The remaining notes are on the crystal's structure and ground state.", "In our tests on five chlorides and bromides, the gap in r²SCAN with a U was up to 1.5 eV too narrow. We have tested no fluoride, whose gap may be several eV too narrow.", "r²SCAN+U can choose the wrong magnetic order, or give one to a crystal that really has none."], "caution": "Some of these results are doubtful; see the notes after them.", "values": {"gap_slope_with_pressure_meV_per_GPa": 10.2, "gap_slope_with_log_volume_eV": -0.09, "least_direct_gap_slope_with_log_volume_eV": 0.23, "log_moment_slope_with_log_volume": 0.0, "hydrostatic_bulk_modulus_GPa": 8.6}, "structure": {"cell": {"a": 5.443, "c": 13.874}, "sites": [["Co", "3a", 0, 0, 0], ["Hf", "3b", 0, 0, 0.5], ["F", "18f", 0.004, 0.4071, 0.2499]], "relaxed_in": "r²SCAN+U (U = 2.3 eV on Co)", "starting_structure": "a calculated one from the Alexandria database"}, "ground_state": {"method": "r²SCAN+U", "program": "dft", "energy_above_hull_meV_per_atom": 15, "band_gap_eV": 4.06, "band_gap_with_spin_orbit_eV": 4.06, "magnetic_order": "antiferromagnetic"}, "notes_on_the_results": {"notes": ["With 2% less and more volume (steps of 0.02 in ln V), and the shape and atoms relaxed, in the same magnetic order, the pressure changes by +0.18 and −0.16 GPa, which is a bulk modulus of 8.6 GPa. Each 1% of volume changes a by 0.54% and c by −0.08%.", "The r²SCAN+U gap changes by +1 meV when squeezed and by −2 meV when stretched, so dE/d ln V is −0.09 eV and dE/dP is 10.2 meV per GPa.", "The least direct gap changes by −5 meV when squeezed and by +4 meV when stretched, so its dE/d ln V is 0.23 eV and its dE/dP is −26.3 meV per GPa.", "The integral of the spin density's size, which is 0.38 μB per atom, changes by +0.01% when squeezed and by −0.01% when stretched, so d ln m/d ln V is 0.00.", "A slope of under 1 eV in the volume is within the method's error, so even its sign is unsure."]}, "run_times": {"this_property": ["r²SCAN+U relaxation in a fixed cell, 9 runs (16 atoms, 196 k-points, spin-polarised): from 49 s (1 step) to 2.5 min (4 steps) on 16 vCPUs (AMD EPYC), summing to 15 min.", "r²SCAN+U single point with band energies, 3 runs (16 atoms, 196 k-points, spin-polarised): from 32 s (bands at 53 k-points) to 55 s (bands at 95 k-points) on 16 vCPUs (AMD EPYC), summing to 2.0 min.", "Together these used 4.4 vCPU-hours."]}}